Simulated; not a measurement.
{"formula": "TaFeRuIr", "space_group": "Pmmm", "property": "magnetic ground state among collinear orders", "method": {"name": "r²SCAN", "program": "dft", "known_error": "On metals of V to Ni other than oxides and halides in our tests, it told rightly whether a magnet has a net moment or is an antiferromagnet in 82 of 96, made strong magnets' net moments 14% too large on average, and gave moments to 13 of 22 that have no magnetic order. Its competing phases and elements may have used any of our builds. Put on one zero, their energies agreed within 0.13 meV per atom in nine of ten, but about one magnetic run in fifty ended in another state."}, "notes": ["The moments are spins alone, and a site's is that within a sphere whose radius is about 0.4 of its atom's shortest bond.", "The values with spin–orbit coupling rest on a further run, with no atom moved and the spins started along c. All the others leave it out.", "r²SCAN puts the magnetic metals Cr, Fe and Co too low in energy beside many of their compounds, so one that has been made can seem unstable, most of all where that element is among its competing phases.", "Plain r²SCAN's moments in the antiferromagnetic metals that we tested were about right where the measured ones are large, but 1 to 2 μB too high where those are about 2 μB or less. Plain r²SCAN also gives moments, small or large, to many metals that have no magnetic order."], "caution": "Some of these results are doubtful; see the notes after them.", "structure": {"cell": {"a": 3.524, "b": 3.997, "c": 4.08}, "sites": [["Ta", "1a", 0, 0, 0], ["Fe", "1g", 0, 0.5, 0.5], ["Ru", "1f", 0.5, 0.5, 0], ["Ir", "1d", 0.5, 0, 0.5]], "relaxed_in": "r²SCAN", "starting_structure": "a calculated one from the Alexandria database"}, "values": {"magnetic_order": "antiferromagnetic", "kind_of_order_is_decided_in_this_method": true, "net_moment_μB_per_formula_unit": 0.0, "site_moments_μB": {"Fe": [2.97, -2.97]}, "with_spin_orbit": {"sizes_of_spin_moments_μB": {"Fe": 2.97}}, "without_it_on_the_same_k_points": {"sizes_of_spin_moments_μB": {"Fe": 2.98}}, "list_of_orders": [{"order": "the ground state's order (spins opposed in none of the Fe–Fe pairs at 3.52 Å, all at 4.00 Å and all at 4.08 Å)", "energy_meV_per_magnetic_atom": -167}, {"order": "spins opposed in none of the Fe–Fe pairs at 3.52 Å, none at 4.00 Å and all at 4.08 Å", "energy_meV_per_magnetic_atom": -69}, {"order": "spins opposed in all of the Fe–Fe pairs at 3.52 Å, none at 4.00 Å and all at 4.08 Å", "energy_meV_per_magnetic_atom": -18.8}, {"order": "parallel spins", "energy_meV_per_magnetic_atom": 0}]}, "ground_state": {"method": "r²SCAN", "program": "dft", "energy_above_hull_meV_per_atom": 70}, "notes_on_the_results": {"notes": ["By their coarse meshes of k-points, the list's energies can be several meV off.", "Spins are parallel out to 3.52 Å, and opposed in all of the Fe–Fe pairs at 4.00 Å and in all at 4.08 Å. The spins form alternating (011) layers, 2.9 Å apart.", "This is the lowest state found from 17 collinear starts. The list's distances and energies, per Fe, are from rougher runs with fewer k-points, on one structure close to the final one. With the two compared states relaxed and with the full k-points, this state lies 145 meV per Fe below parallel spins. The list leaves out further states, from +50 up."]}}